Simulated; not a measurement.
{"formula": "CaZnPF", "space_group": "P4/nmm", "property": "lattice thermal conductivity", "of": {"temperature_K": 300}, "method": {"name": "the phonons' Boltzmann equation with three-phonon, four-phonon and isotope scattering, and wave-like tunnelling between branches, on forces from r²SCAN", "program": "The DFT code, phono3py 4.13 and FourPhonon 1.3, with our own scripts for the force constants", "known_error": "In our test of r²SCAN near 300 K on 44 crystals that are bonded in three dimensions, it lay typically 13% above single crystals' measured values and 50% above polycrystals', and one in ten was off by a factor of 2."}, "notes": ["The crystal is taken as perfectly ordered, and any mixing of its elements on one kind of site, as in a solid solution, would usually lower the conductivity, and greatly if their masses differ widely.", "The conductivity is a mean over directions, for the perfect lattice as it is at 0 K, whether or not that survives to this temperature.", "The force constants were fitted to the forces in 90 randomly displaced supercells, with Born charges found by perturbation theory with r²SCAN.", "The strongest bonds set the cubic forces' share, which says little of a loosely held atom.", "The carriers' medians are weighted by the heat that each mode carries, and that of the free path needn't be the product of the other two. These medians follow whichever modes still carry the heat, so more scattering can raise them.", "Branches are counted from the lowest at each wavevector.", "The phonons' mesh has 1,183 wavevectors, and a listed mode's share of the heat is that of all its equivalent wavevectors together. The modes nearest Γ also stand for the longer waves that the mesh misses, so their shares, and those of the lowest frequencies, depend on the mesh.", "Tunnelling between branches is in the conductivity, and is left out of the shares of the heat and of the medians.", "Wavevectors q are in the reciprocal axes of the conventional cell.", "The remaining notes are on the crystal's structure and ground state.", "The gap in r²SCAN is typically 20 to 30% too narrow, by our tests."], "values": {"conductivity_W_per_m_K": 5.0, "conductivity_by_axis_W_per_m_K": {"a": 5.9, "b": 5.9, "c": 3.1}, "isotopically_pure_conductivity_W_per_m_K": 5.0, "conductivity_in_100_nm_grains_W_per_m_K": 3.6, "conductivity_by_axis_within_one_100_nm_grain_W_per_m_K": {"a": 4.6, "b": 4.6, "c": 1.7}, "frequency_below_which_heat_is_carried_in_100_nm_grains_cm-1": {"50%": 87, "90%": 243}, "percent_of_heat_by_the_lowest_three_branches_in_100_nm_grains": 54, "lattice_thermal_diffusivity_mm2_per_s": 2.2, "isochoric_heat_capacity_MJ_per_m3_K": 2.3, "heat_carriers": {"median_free_path_nm": 19, "median_speed_km_per_s": 2.6, "median_lifetime_ps": 7.5, "percent_of_heat_capacity_that_carries_half_the_heat": 1.6}, "frequency_below_which_heat_is_carried_cm-1": {"50%": 67, "90%": 216}, "percent_of_heat_by_frequency_cm-1": {"0 to 50": 34, "50 to 100": 33, "100 to 150": 16, "150 to 200": 6, "200 to 250": 4, "250 to 300": 4, "over 300": 3}, "percent_of_heat_by_branch": {"1": 18, "2": 20, "3": 28, "4": 5, "5": 5, "6": 3, "7 to 24": 21}, "modes_that_carry_the_most_heat": [{"branch": 3, "at": "q = (1/13, 0, 0)", "equivalent_wavevectors": 4, "frequency_cm-1": 42, "speed_km_per_s": 6.1, "lifetime_ps": 33, "percent_of_heat": 5.5}, {"branch": 3, "at": "q = (0, 0, 1/7)", "equivalent_wavevectors": 2, "frequency_cm-1": 28, "speed_km_per_s": 5.0, "lifetime_ps": 120, "percent_of_heat": 5.4}, {"branch": 3, "at": "q = (1/13, 0, 1/7)", "equivalent_wavevectors": 8, "frequency_cm-1": 48, "speed_km_per_s": 5.4, "lifetime_ps": 18, "percent_of_heat": 3.8}, {"branch": 2, "at": "q = (1/13, 0, 1/7)", "equivalent_wavevectors": 8, "frequency_cm-1": 27, "speed_km_per_s": 3.1, "lifetime_ps": 46, "percent_of_heat": 3.2}, {"branch": 3, "at": "q = (1/13, 1/13, 0)", "equivalent_wavevectors": 4, "frequency_cm-1": 51, "speed_km_per_s": 5.1, "lifetime_ps": 18, "percent_of_heat": 1.8}, {"branch": 1, "at": "q = (1/13, 0, 0)", "equivalent_wavevectors": 4, "frequency_cm-1": 17, "speed_km_per_s": 2.6, "lifetime_ps": 56, "percent_of_heat": 1.7}, {"branch": 3, "at": "q = (1/13, 1/13, 1/7)", "equivalent_wavevectors": 8, "frequency_cm-1": 56, "speed_km_per_s": 4.7, "lifetime_ps": 11, "percent_of_heat": 1.6}, {"branch": 2, "at": "q = (2/13, 1/13, 1/7)", "equivalent_wavevectors": 16, "frequency_cm-1": 51, "speed_km_per_s": 3.4, "lifetime_ps": 11, "percent_of_heat": 1.4}], "heat_capacity_weighted_anharmonic_linewidth_percent_of_frequency": 2.1, "cubic_forces_at_classical_thermal_displacements_percent_of_harmonic": 21, "four_phonon_percent_of_heat_carrying_phonons_scattering": 9, "tunnelling_percent_of_conductivity": 5}, "structure": {"origin_choice": 2, "cell": {"a": 3.893, "c": 8.638}, "sites": [["Ca", "2c", 0.25, 0.25, 0.3505], ["Zn", "2a", 0.75, 0.25, 0], ["P", "2c", 0.25, 0.25, 0.8267], ["F", "2b", 0.75, 0.25, 0.5]], "relaxed_in": "r²SCAN", "starting_structure": "a calculated one from the Alexandria database"}, "ground_state": {"method": "r²SCAN", "program": "dft", "energy_above_hull_meV_per_atom": 38, "magnetic_order": "none"}, "notes_on_the_results": {"notes": ["The conductivity would be 10% higher without four-phonon scattering, and 2% lower in the relaxation-time approximation.", "Our own correction for the longest sound waves, which phono3py's mesh samples poorly, gives 11% of the conductivity.", "The grains' walls are taken to scatter every phonon. The conductivity in grains includes 0.24 W/(m K) of tunnelling, which was calculated again with the walls' scattering added to the modes' widths. The values by axis within one grain include tunnelling.", "Tunnelling isn't calculated again for the mean values without four-phonon scattering and with one isotope of each element, but is held at 0.24 W/(m K).", "By the fitted force constants, the lowest optical mode at Γ is 80 cm⁻¹, moving the atoms mostly perpendicular to c, with 42% of its kinetic energy on Ca, 36% on Zn and 18% on F; and the lowest mode of the waves that double the cell, at Z, is 47 cm⁻¹, moving the atoms mostly perpendicular to c, with 76% of its kinetic energy on Zn and 23% on P. A mode can be low because its atoms are heavy, so these shares needn't show which atom is held most loosely.", "A separate calculation of its harmonic spectrum, by frozen waves, found no imaginary mode at its own wavevectors."]}, "run_times": {"this_property": ["Drawing of randomly displaced supercells: 1 s on 4 vCPUs (AMD EPYC).", "r²SCAN single point, 80 runs: from 6 s (24 atoms, 12 k-points) to 31 s (40 atoms, 10 k-points) on 4 vCPUs, summing to 24 min.", "r²SCAN single point, 14 runs: from 8 s (32 atoms, 18 k-points) to 23 s (40 atoms, 20 k-points) on 16 vCPUs, summing to 3.0 min.", "r²SCAN DFPT permittivity and Born charges with their ground state (8 atoms, 100 k-points, 500-point k-mesh for the density and further k-points of its own for the field's response): 77 s on 4 vCPUs (Intel Xeon).", "phono3py and FourPhonon, phonon Boltzmann transport with three-phonon scattering and randomly sampled four-phonon processes, after a fit of force constants to given forces (8 atoms, 1,183 three-phonon q-points): 2.9 min on 16 vCPUs (Intel Xeon).", "Together these used 3.2 vCPU-hours."]}}